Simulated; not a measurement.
{"property": "core-level binding energies and their shifts (XPS)", "surface": "hydroxylated monoclinic HfO₂(-111), with 2.3 terminal OH and 2.3 bridging OH per nm²", "species": "What this step leaves on the surface.", "step": "First ligand exchange, on hydroxylated monoclinic HfO₂(-111), with 2.3 terminal OH and 2.3 bridging OH per nm²: ZnEt₂ binds at O–H and loses Et as C₂H₆", "equation": "O–H* + ZnEt₂ → O–ZnEt* + C₂H₆", "notation": "A star marks what is bound to the surface. Et is ethyl.", "molecules": ["ZnEt₂, diethylzinc (DEZ)", "C₂H₆, ethane"], "structure_from": "r²SCAN+rVV10 in our DFT code relaxed it, after a search with a learned potential. In that functional the step's energy is -1.83 eV, where a negative one is downhill. That doesn't show that the step occurs, and the product may have lower forms.", "series": ["Core levels after a step on several surfaces: ZnEt₂ binds at X–H and loses Et as C₂H₆, changing the surface", "Core levels after a step on hydroxylated monoclinic HfO₂(-111), with 2.3 terminal OH and 2.3 bridging OH per nm²: ZnL₂ binds at O–H and loses L as HL, changing the ligand L", "Core levels after a step on hydroxylated monoclinic HfO₂(-111), with 2.3 terminal OH and 2.3 bridging OH per nm²: ZnEt₂ loses one Et after another, the first as it arrives from the gas, changing the number of ligands already lost"], "slab": "The slab was cut from the bulk crystal, with 3 trilayers, of which the lowest is held. Water was split on it, at places that were sought with the learned potential PET-MAD and ranked in r²SCAN+rVV10. Its back has the same ending, which is held too. Here its cell has 78 O, 36 Hf, 16 H, Zn and 2 C in all, on 1.31 nm², which makes 0.76 of the added species per nm². A terminal OH can lean over to bridge two Hf at almost no change of energy, so an adsorbate can move it. On the like face of ZrO₂ every OH is bridging.", "definition": "A binding energy is the energy that takes one electron out of that atom's core shell, with the other electrons relaxed and the nuclei held, as in the main line of an X-ray photoelectron spectrum (XPS). It counts from the clean face's vacuum level, with the substrate's own lines held where they are on the clean face, as spectra are aligned in practice. A measured spectrum counts from the sample's Fermi level, and so lies several eV lower, so it's the distances between the lines here, the substrate's included, that compare with one. A shift is this line less the other, so that a positive one is a higher binding energy. Its initial-state part is the change in the depth of the shell's Kohn–Sham level without a hole, and its final-state part is the rest, which is negative where the hole is better screened. Satellites, multiplets and vibrations are left out.", "method": "Plane-wave PAW DFT in VASP 6.6.1, in r²SCAN, HSE06 and PBEsol, all on that one structure, with a cutoff of 450 eV, real-space projectors, Gaussian smearing of 0.05 eV, the Γ point, and the Coulomb kernel cut off across the vacuum. The PAW files are O, Hf_sv_GW, H, Zn and C. Each energy is the difference of two self-consistent total energies, with and without the hole (ΔSCF). The hole is spherical and has no spin, and the rest of the core is frozen. The runs have no spin. The electron leaves the slab. Our own classical correction turns the thin slab, with a hole in every cell, into a thick solid with one hole. It treats the hole as a charge in a layered dielectric (after Komsa and Pasquarello, Phys. Rev. Lett. 110, 095505, 2013), whose permittivity is the slab's own answer to a field in r²SCAN. With a hole the bands' fillings are held, with few or no empty bands, so VASP's warnings of too few bands and of their order are expected. The energy is minimised until a step gains under 3 meV, or for at most 16 steps (twice, if those still gain over 30), in PBEsol from the ground state's orbitals, and then in each other functional from the last one's. That aims at the state which grows out of the ground state, though where the hole pulls an empty level down, electrons can drift into it. Charges are Bader's, from critic2, and count the hole's own. They're only a rough guide to a shift, since a hole makes its atom's basin swell, and the border between two atoms of one element moves easily. So a species' gain of Bader electrons overstates what the hole draws from the slab, most of all where its atom is bonded to the surface. A bond here is a distance within about 0.4 Å of the sum of two covalent radii.", "scale": "The calculation gives only differences, so each functional is made to match one measured line of each element, which no shift depends on: Zn 2p3/2 at 1021.8 eV from the Fermi level in zinc (as given by the X-Ray Data Booklet), with HSE06 made to match r²SCAN on ZnMe2 gas instead; C 1s at 290.84 eV in CH4 gas (as given by Wang and Chong, 2025); O 1s at 539.9 eV in H2O gas (as given by Ozaki et al., 2016); Hf 4f7/2 at 14.2 eV from the Fermi level in hafnium (as given by the X-Ray Data Booklet), with HSE06 made to match r²SCAN on HfCl4 gas instead. ", "known_errors": "Our lab check was on OH, water and small molecules on oxides, half of them on TiO₂. r²SCAN missed 14 measured shifts between two lines of one element in one sample by 0.30 eV on average, or 11% of their mean size (HSE06 by 0.31 eV and PBEsol by 0.29 eV), and by 1.1 at most, and had the right sign in 14 of the 14 of 0.2 eV or more. It missed 4 distances between lines of unlike elements by 0.34 eV on average, or 0.16% (HSE06 by 0.26 eV and PBEsol by 0.53 eV), and by 0.5 at most. That met our own marks. It had no case like this one, with such a species on this sort of substrate, so these values' errors may be larger. The scale of Zn and Hf is set in a metallic crystal, and carries over to other materials less well. On such scales r²SCAN's binding energies of gases were off from measurements by -0.1 to +0.1 eV for Sn, -1.2 to -0.3 eV for Ti, -1.1 to -0.3 eV for Cr, +0.3 to +0.4 eV for Fe and +0.2 to +0.9 eV for Co (at most 0.3%), and no other element was tested. A distance between such a line and another element's has that error too, and shifts between like compounds should be surer. On the molecules by which we chose the PAW files, r²SCAN's shifts differed on average from those of all-electron PySCF, whose whole core relaxes, by 0.14 eV for Zn (6%; 3 molecules; 0.29 eV in the final-state part alone), 0.05 eV for C (1%; 10 molecules; 0.03 eV in the final-state part alone), 0.03 eV for O (2%; 8 molecules; 0.05 eV in the final-state part alone) and 0.04 eV for Hf (2%; 3 molecules; 0.25 eV in the final-state part alone). In tests on a few insulators and semiconductors, a line moved by 0.03 eV on average and 0.16 at most with the holes twice as far apart, at the same coverage (21 holes, in PBEsol); by 0.03 eV on average and 0.10 at most with a thicker slab (9 holes, in PBEsol); by 0.01 eV on average and 0.08 at most with a finer k-mesh (15 holes, in PBEsol); by 0.03 eV on average and 0.13 at most with a cutoff of 600 eV and exact projectors (9 holes, in r²SCAN). Between our thin slabs of one compound, the distance of the substrate's own lines from each other varies by up to about 0.4 eV (0.7 in SrTiO₃). No shift of a surface species from a free molecule was checked against measurements, and such a one also has the error of the face's vacuum level. The lines are for this coverage, and include the field of the species in the other cells. In three PBEsol tests outside metals, a quarter of the coverage moved a line by 0.14 to 0.37 eV, or 14 to 27% of the species' change to the vacuum level. A line also depends on its structure: bonds 0.02 Å shorter moved one molecule's Hf 4f by 0.22 eV.", "substrate": {"about": "Its own lines are of a hole on one atom near the clean slab's middle, which is only 5 Å under its outermost atoms, moved by their initial-state shifts to the mean of that element's atoms there.", "binding_energy_eV": {"Hf 4f7/2": {"r²SCAN": 21.33, "HSE06": 21.31, "PBEsol": 20.97}, "O 1s": {"r²SCAN": 535.2, "HSE06": 535.2, "PBEsol": 535.35}}, "standard_deviation_of_those_atoms'_levels_in_r²SCAN_eV": {"Hf": 0.05, "O": 0.21}, "electronic_permittivity_in_the_slab's_middle_in_r²SCAN": 4.5, "change_of_the_vacuum_level_from_the_clean_face's_in_r²SCAN_eV": -0.1}, "lines": [{"line": "Zn 2p3/2", "atom": "Zn1", "which_is": "Zn in C2H5Zn, bonded to C, and to 2 O of the surface", "atoms_like_it_with_itself": 1, "bond_lengths_ang": {"C": [1.94], "surface O": [1.88, 2.09]}, "height_over_the_clean_face's_outermost_heavy_atom_ang": 0.6, "binding_energy_eV": {"r²SCAN": 1026.84, "HSE06": 1026.89, "PBEsol": 1026.75}, "shifts": [{"from": "free ZnEt2's Zn bonded to 2 C", "eV": {"r²SCAN": -1.58, "HSE06": -1.52, "PBEsol": -1.61}, "initial-state_part_in_r²SCAN_eV": -0.58, "final-state_part_in_r²SCAN_eV": -1.0}], "in_r²SCAN": {"bader_charge_without_and_with_the_hole_e": [1.01, 1.58], "species'_gain_of_bader_electrons_with_the_hole": 0.23, "correction_for_the_hole's_images_already_included_eV": 2.63}}, {"line": "C 1s", "atom": "C2", "which_is": "C in C2H5Zn, bonded to 2 H, C and Zn", "atoms_like_it_with_itself": 1, "bond_lengths_ang": {"H": [1.09, 1.09], "C": [1.54], "Zn": [1.94]}, "height_over_the_clean_face's_outermost_heavy_atom_ang": 2.0, "binding_energy_eV": {"r²SCAN": 288.67, "HSE06": 288.67, "PBEsol": 288.81}, "shifts": [{"from": "free ZnEt2's C bonded to 2 H, C and Zn", "eV": {"r²SCAN": -0.78, "HSE06": -0.8, "PBEsol": -0.8}, "initial-state_part_in_r²SCAN_eV": 0.23, "final-state_part_in_r²SCAN_eV": -1.01}], "in_r²SCAN": {"bader_charge_without_and_with_the_hole_e": [-0.24, -1.13], "species'_gain_of_bader_electrons_with_the_hole": 0.17, "correction_for_the_hole's_images_already_included_eV": 2.84}}, {"line": "C 1s", "atom": "C3", "which_is": "C in C2H5Zn, bonded to 3 H and C", "atoms_like_it_with_itself": 1, "bond_lengths_ang": {"H": [1.09, 1.1, 1.1], "C": [1.54]}, "height_over_the_clean_face's_outermost_heavy_atom_ang": 1.5, "binding_energy_eV": {"r²SCAN": 289.45, "HSE06": 289.46, "PBEsol": 289.44}, "shifts": [{"from": "free ZnEt2's C bonded to 3 H and C", "eV": {"r²SCAN": -0.92, "HSE06": -0.91, "PBEsol": -0.97}, "initial-state_part_in_r²SCAN_eV": 0.3, "final-state_part_in_r²SCAN_eV": -1.22}], "in_r²SCAN": {"bader_charge_without_and_with_the_hole_e": [0.04, -1.09], "species'_gain_of_bader_electrons_with_the_hole": 0.13, "correction_for_the_hole's_images_already_included_eV": 2.78}}, {"line": "O 1s", "atom": "O4", "which_is": "surface O bonded to H and Hf, and to Zn of the species", "atoms_like_it_with_itself": 1, "bond_lengths_ang": {"H": [0.96], "Hf": [2.09], "species Zn": [2.09]}, "height_over_the_clean_face's_outermost_heavy_atom_ang": 0.1, "binding_energy_eV": {"r²SCAN": 536.41, "HSE06": 536.39, "PBEsol": 536.42}, "shifts": [{"from": "the substrate's own line", "eV": {"r²SCAN": 1.21, "HSE06": 1.19, "PBEsol": 1.07}, "initial-state_part_in_r²SCAN_eV": 0.2, "final-state_part_in_r²SCAN_eV": 1.01}], "in_r²SCAN": {"bader_charge_without_and_with_the_hole_e": [-1.28, -0.79], "correction_for_the_hole's_images_already_included_eV": 2.51}}, {"line": "O 1s", "atom": "O5", "which_is": "surface O bonded to 2 Hf, and to Zn of the species", "atoms_like_it_with_itself": 1, "bond_lengths_ang": {"Hf": [2.06, 2.1], "species Zn": [1.88]}, "height_over_the_clean_face's_outermost_heavy_atom_ang": -0.7, "binding_energy_eV": {"r²SCAN": 535.14, "HSE06": 535.12, "PBEsol": 535.29}, "shifts": [{"from": "the substrate's own line", "eV": {"r²SCAN": -0.06, "HSE06": -0.07, "PBEsol": -0.06}, "initial-state_part_in_r²SCAN_eV": -0.2, "final-state_part_in_r²SCAN_eV": 0.14}], "in_r²SCAN": {"bader_charge_without_and_with_the_hole_e": [-1.28, -0.78], "correction_for_the_hole's_images_already_included_eV": 2.41}}], "agreement_of_the_functionals": {"shifts_whose_sign_they_agree_on": 4, "shifts_whose_sign_they_disagree_on": 0, "other_shifts_within_0.1_eV_of_zero_in_one_or_more": 1, "their_mean_span": "0.06 eV, or 7% of the shifts' mean size"}, "clean_face's_top_atoms'_binding_energies_in_r²SCAN_eV": ["O bonded to H and Hf, 0.0 Å deep: 535.96", "O bonded to H and 2 Hf, 0.6 Å deep: 536.22", "O bonded to 3 Hf, 1.3 Å deep: 534.75", "O bonded to 3 Hf, 1.2 Å deep: 535.15", "O bonded to 4 Hf, 2.8 Å deep: 535.51", "O bonded to 3 Hf, 2.0 Å deep: 534.75", "O bonded to 3 Hf, 1.7 Å deep: 535.11", "O bonded to 3 Hf, 3.2 Å deep: 535.19"], "structure": {"about": "In Å, with z along the outward normal. The atoms with lines are numbered, and the rest of the species and the slab's nearest atoms follow.", "cell_ang": [[11.87, 0.0, 0.0], [-4.945, 11.033, 0.0], [0.0, 0.0, 24.0]], "atoms": ["Zn1 0.00 0.00 0.00", "C2 1.32 -0.26 1.40", "C3 2.75 -0.01 0.89", "O4 0.09 2.01 -0.56", "O5 -1.24 -0.54 -1.30", "H 3.49 -0.04 1.70", "H 3.06 -0.78 0.18", "H 2.86 0.97 0.41", "H 1.09 0.44 2.22", "H 1.25 -1.26 1.83", "H 0.87 2.27 -0.05", "Hf -2.88 0.24 -2.29", "Hf 0.33 2.42 -2.60", "Hf -0.23 -1.53 -2.86", "O 1.57 -1.54 -1.79", "O -1.94 -0.65 -3.80", "O 2.39 2.05 -1.97", "O -1.65 1.87 -2.59", "O -1.43 -3.14 -2.39", "Hf 2.84 0.00 -2.54", "O -3.87 -1.66 -1.96", "O 5.65 -1.88 -0.63", "O 0.77 0.46 -3.27", "O -0.76 4.26 -2.39", "O 3.92 -1.81 -2.60", "H 4.87 -3.42 -0.87", "O 4.85 0.56 -2.36", "O 5.02 3.18 -1.27", "H 6.44 -1.93 -0.09"]}, "run_times": ["the ground state of a slab in VASP, in PBEsol and then r²SCAN and then HSE06, with its answer to a field (133 atoms): 4,978 s on 16 vCPUs (AMD EPYC).", "a core hole of a slab in VASP, in PBEsol and then r²SCAN and then HSE06, 5 runs (133 atoms): 1,884 to 2,916 s each on 16 vCPUs (AMD EPYC, Intel Xeon)."]}